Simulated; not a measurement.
{"formula": "CsSbF4", "space_group": "Pbam", "property": "point defect", "of": {"defect": "Sb on Cs's site", "site_is_one_of": [["Cs", "4g", 0.0914, 0.1155, 0], ["Cs", "4h", 0.1384, 0.7624, 0.5]]}, "method": {"name": "HSE06 supercell at one k-point, with the atoms held where r²SCAN left them after a search in PBEsol, and corrected for its size", "program": "VASP 6.6.1, with our DFT code for the band gap and the permittivities, and pydefect 0.10.1 for the correction"}, "notes": ["Charges from +4 to −4 were calculated, in a supercell of 96 atoms whose images lie 11.5 Å apart. There, at one mean-value k-point, away from Γ, VASP relaxed 37 defect structures with PBEsol, and then, with r²SCAN, the best at each charge that the defect held. A relaxation stops, often at its first step in the second functional, once it is predicted to gain under 4 meV more in the first or 8 meV in the second, and that gain is counted. One that runs out of steps may have up to 50 meV left. The size correction (after Kumagai and Oba) uses a static permittivity of 7.0 to 15.1 by axis.", "Only the nearest neighbours are listed, so longer bonds may be left out.", "The remaining notes are on the crystal's structure and ground state.", "The gap of a halide in r²SCAN is typically 25 to 35% too narrow, by our tests."], "caution": "Some of these results are doubtful; see the notes after them.", "values": {"host_band_gap_eV": 5.84, "stable_charges": null, "transition_levels": [{"charges": "+2/-1", "above_valence_band_eV": null, "below_conduction_band_eV": null}, {"charges": "-1/-2", "above_valence_band_eV": 3.94, "below_conduction_band_eV": 1.9}, {"charges": "-2/-4", "above_valence_band_eV": 3.95, "below_conduction_band_eV": 1.89}]}, "structure": {"cell": {"a": 9.619, "b": 15.702, "c": 6.342}, "sites": [["Cs", "4g", 0.0914, 0.1155, 0], ["Cs", "4h", 0.1384, 0.7624, 0.5], ["Sb", "4g", 0.0292, 0.3712, 0], ["Sb", "4h", 0.2129, 0.499, 0.5], ["F", "4g", 0.112, 0.7182, 0], ["F", "4h", 0.1627, 0.0966, 0.5], ["F", "8i", 0.1106, 0.2949, 0.2236], ["F", "8i", 0.1237, 0.5857, 0.2442], ["F", "8i", 0.1596, 0.9524, 0.2796]], "relaxed_in": "r²SCAN", "starting_structure": "a measured one from the Crystallography Open Database"}, "ground_state": {"method": "r²SCAN", "program": "our DFT code", "energy_above_hull_meV_per_atom": 0, "magnetic_order": "none"}, "notes_on_the_results": {"notes": ["From another starting structure this defect rearranged the whole cell, so a lower form exists, its energies are upper limits, and its levels may be wrong.", "VASP then ran HSE06 on nine of the defect's structures and on the perfect cell, with the atoms held. Those are the states that were stable in r²SCAN or might become so, and the hybrid hasn't tested any other charge. The valence-band top is the perfect cell's highest level, moved by r²SCAN's step from its k-point to the true top, and the gap of 5.8 eV is HSE06's by our DFT code. These values leave out spin–orbit coupling, which narrows the ground state's gap by 0.06 eV.", "The study in r²SCAN has these doubts. The closed shell at a charge of 0 came out unstable beside a stable open one, from whose structure it wasn't started. So a lower form or spin of it may have been missed, and its energy and levels aren't settled. That charge may be the lowest in mid-gap, so the energy there isn't settled. The hybrid ran only on its structures, so a level beside a charge of 0 isn't settled here either.", "A charge of +4 isn't counted, since its last carriers may belong to the host, and stay near the defect only in so small a cell. But it may be a real state of the defect.", "As the Fermi level rises through the gap, the defect's charge seems to go from +4 to +2, then −1, then −2, then −4. (+4/+2) isn't settled, and came out 0.57 eV above the valence-band top and 5.27 eV below the conduction-band bottom. It takes more than one electron at once, but there the charge +3 lies 0.05 eV higher, so near that a negative U isn't shown. (+2/−1) isn't settled, and came out 3.39 eV above the valence-band top and 2.45 eV below the conduction-band bottom. It takes more than one electron at once (negative U), and there the charge +1 lies 0.51 eV higher and 0 lies 0.14 eV higher. (−1/−2) lies 3.94 eV above the valence-band top and 1.90 eV below the conduction-band bottom. (−2/−4) lies 3.95 eV above the valence-band top and 1.89 eV below the conduction-band bottom. It takes more than one electron at once (negative U), and there the charge −3 lies 0.14 eV higher.", "Counting from the valence-band top, the study from r²SCAN's energies, in the same gap, has (+3/+2) at 0.51 eV; (+2/−1) at 3.33 eV; (−1/−4) at 3.93 eV. Not all of that study's levels are settled.", "At a charge of +4, it has 6 F at 2.00 to 3.39 Å, where Cs had 12 F at 3.16 to 3.28 Å (of which 6 F are now 3.55 to 3.84 Å away), and lies 0.6 Å off the site, and 4 F atoms have moved 0.8 to 0.9 Å towards the defect's site. At a charge of +2, it has 7 F at 2.00 to 3.26 Å, where Cs had 12 F at 3.16 to 3.28 Å (of which 5 F are now 3.52 to 3.96 Å away), and lies 0.6 Å off the site, and 2 F atoms have moved 1.1 Å towards the defect's site. At a charge of −1, with one unpaired electron and 83% of the atoms' spin on one Sb, it has 5 F at 2.17 to 3.38 Å, where Cs had 12 F at 3.16 to 3.28 Å (of which 7 F are now 3.59 to 3.85 Å away), and lies 0.7 Å off the site, and 3 F atoms have moved 1.1 to 1.3 Å off their sites. At a charge of −2, it has 4 F at 2.10 to 3.34 Å, where Cs had 12 F at 3.16 to 3.28 Å (of which 8 F are now 3.47 to 3.95 Å away), and lies 0.8 Å off the site, and 2 F atoms have moved 0.9 to 1.0 Å away from the defect's site. At a charge of −4, it has 3 Sb at 2.82 to 3.22 Å and 3 F at 3.20 to 3.32 Å, where Cs had 12 F at 3.16 to 3.28 Å (of which 9 F are now 3.46 to 4.51 Å away), and lies 1.0 Å off the site, and one Sb atom has moved 1.7 Å towards the defect's site.", "At a charge of −4 at least one starting structure didn't settle, or rearranged the whole cell, and is left out. It didn't settle on every site, so a lower one may have been missed. Not every starting structure settled in the search for a distortion that traps an electron at a charge of +4, so a lower state at a charge of +3 may have been missed.", "In the study in r²SCAN, the last electron at a charge of −2 and −4 is bound hardly more deeply, if at all, than one that traps itself in the perfect crystal, which gains 1.92 eV with its self-interaction avoided. So it may belong or pass to the host, and those charges may not be stable. HSE06 often makes so wide a gap too narrow, by a few tenths of an eV or, in the widest, by over 2 eV, so levels may lie further from one edge or both than is given, and one just inside the true gap may be missed."], "on_the_method": {"known_error": "This sort of defect wasn't checked systematically, but donors' levels deeper than 0.1 eV were 0.3 eV from measured ones on average, and anion vacancies' 0.5 eV."}}, "run_times": {"this_property": ["Our DFT code, r²SCAN single point (48 atoms, 12 k-points): 34 s on 4 vCPUs (Intel Xeon).", "Our DFT code, HSE06 single point with band energies (48 atoms, 6 k-points, bands at 3 k-points): 5.5 min on 32 vCPUs (Intel Xeon).", "Our DFT code, r²SCAN single point with band energies (48 atoms, 30 k-points, bands at 4 k-points): 24 s on 16 vCPUs (Intel Xeon).", "Our DFT code, r²SCAN DFPT Γ-point phonons, permittivity and Born charges with their ground state (48 atoms, 12 k-points, further k-points of its own for the field's response): 5.9 min on 16 vCPUs (Intel Xeon).", "pydefect, finite-size charge corrections, 47 runs: 2 to 4 s each on 4 vCPUs, summing to 1.8 min.", "Its runs, timed or not, include those on the perfect crystal, and the semilocal search for the defect's structures."]}}